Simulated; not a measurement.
{"title": "The resistivity that dilute Ti adds to Ta", "method": "Plane-wave PAW DFT in our DFT code, at 570 eV with a Fermi–Dirac smearing of 0.1 eV. In a small cell of 64 sites, r²SCAN relaxed each defect from one or more shaken starts with no symmetry, and the lowest end was searched for lower electronic and magnetic states in each functional but LAK, which is run without spin, and only where r²SCAN finds no moment. A moment that gains under 0.01 eV is dropped. That form, and up to two within 0.2 eV of it, were then relaxed with their symmetry held in a large cell of 216 sites at the crystal's own lattice, which chose between them. The resistivity is that of a lone defect in the infinite metal, to all orders in the large cell's self-consistent potential (on 4×4×4 k-points), and is averaged over its equivalent sites and orientations. One at.% is one defect for each 100 of the crystal's atoms. PBEsol, RPBE and LAK take the same structure, scaled to their own volume of the crystal. It's the cold, dilute limit, with no phonons, clusters or Kondo effect, and with no spin–orbit coupling unless that is named.", "our tests": "In our r²SCAN tests on about ten symmetric defects in six good metals, a denser mesh or a smearing of 0.04 eV changed the resistivity by at most 2%, and a cell of half the size by at most 4% (or 5% for one very weak scatterer). On 28 impurities' places, about twice as many fresh starts of the same kinds found nothing lower by more than about 0.01 eV, but other kinds of start often did. The functionals' spread is no bound on the error. Where H, B, C, N, O, F, P, S, Cl or Ar stands for a host atom, it was also searched from farther off that site. That found a lower form or pair at about one site in five, as their records say. Other guests had that search only in a few roomy hosts. About 600 of the searched sites also had a wider search in VASP, which led to a still lower form or pair at about 4% of them, so some of the rest probably have one too.", "lab check": "This method passed its lab check on elemental metals. The main method differed from the measured residual resistivities of 67 solutes and vacancies, in 12 elemental metals, by 30% on average, where our limit for passing is 35%. The 6 vacancies were off by a factor of 1.6 on average (5 too high), and the 12 solutes in cobalt by a factor of 1.6 on average (11 too low). The worst was a magnetic solute, too low by a factor of 4.9 in r²SCAN, but within a quarter in three other functionals. The main method differed from 6 less certain values, among them Ru's only two, by a factor of 2.3 on average. We found no measurement for Rh, Ir or a compound.", "host": {"formula": "Ta", "structure": "bcc", "space group": "Im-3m (229)", "a, b and c in r²SCAN, Å": [3.305, 3.305, 3.305]}, "defects": [{"defect": "Ti on the Ta site", "the added resistivity in the dilute limit, in µΩ·cm per at.%, as a mean over directions": {"r²SCAN": 0.638, "PBEsol": 0.596, "RPBE": 0.614, "LAK": 0.639}, "the methods' range, as % of their mean": 7, "that resistivity from the small cell, in r²SCAN": {"relaxed": 0.628, "with the host's atoms left on their sites": 0.568, "relaxed, with spin–orbit coupling": 0.845}, "the relaxed defect, in r²SCAN": {"nearest atoms' distances from it, Å (and those of their sites in the perfect crystal)": ["8 Ta at 2.87 (2.86)", "6 Ta at 3.29 (3.31)"], "largest move of a host atom, Å": 0.02, "swelling of the crystal at a fixed number of sites, Å³, from the stress": -1.0, "Bader charge, e": 1.05}, "search": {"starts": 1}, "doubts": ["Some of these results are doubtful; see the notes after them."], "notes_on_the_results": {"doubts": ["Spin–orbit coupling, which these values lack, raises the small cell's by 35%."]}}], "series": ["The resistivity of Ti in place of an atom in conductors for wiring", "The resistivity of foreign atoms on the Ta site of Ta"], "structures, in r²SCAN": {"crystal": {"primitive vectors, Å": [[-1.6527, 1.6527, 1.6527], [1.6527, -1.6527, 1.6527], [1.6527, 1.6527, -1.6527]], "atoms, Å": ["Ta 0 0 0"], "supercell, in primitive vectors": [[6, 0, 0], [0, 6, 0], [0, 0, 6]]}, "Ti on the Ta site": {"place in the crystal, Å": [0.0, 0.0, 0.0], "nearest atoms, from there": ["Ti 0 0 0", "Ta 1.656 1.656 -1.656", "Ta -1.656 -1.656 1.656", "Ta 1.656 -1.656 1.656", "Ta -1.656 1.656 -1.656", "Ta -1.656 1.656 1.656", "Ta 1.656 1.656 1.656", "Ta 1.656 -1.656 -1.656", "Ta -1.656 -1.656 -1.656", "Ta 3.289 0 0", "Ta -3.289 0 0", "Ta 0 3.289 0", "Ta 0 0 3.289", "Ta 0 -3.289 0", "Ta 0 0 -3.289", "Ta 0 -3.305 3.305", "Ta 0 3.305 -3.305", "Ta -3.305 0 3.305", "Ta 3.305 3.305 0", "Ta 3.305 0 3.305", "Ta -3.305 3.305 0", "Ta 0 3.305 3.305", "Ta 0 -3.305 -3.305", "Ta 3.305 0 -3.305", "Ta 3.305 -3.305 0", "Ta -3.305 0 -3.305", "Ta -3.305 -3.305 0"]}}, "run_times": ["r²SCAN relaxation of the perfect crystal in our DFT code (1 atoms): 8 s on 8 vCPUs (AMD EPYC).", "r²SCAN relaxations from several starts, without symmetry, in our DFT code (64 atoms): 2,493 s on 16 vCPUs (Intel Xeon 6975P-C).", "r²SCAN search for lower electronic states in our DFT code (64 atoms): 953 s on 16 vCPUs (AMD EPYC 9R45).", "PBEsol stresses of the perfect crystal, for its volume, in our DFT code (1 atoms): 8 s on 8 vCPUs (AMD EPYC).", "PBEsol search for lower electronic states in our DFT code (64 atoms): 741 s on 16 vCPUs (Intel Xeon 6975P-C).", "RPBE stresses of the perfect crystal, for its volume, in our DFT code (1 atoms): 8 s on 8 vCPUs (AMD EPYC).", "RPBE search for lower electronic states in our DFT code (64 atoms): 441 s on 16 vCPUs (AMD EPYC).", "r²SCAN relaxation in our DFT code (216 atoms): 705 s on 16 vCPUs (Intel Xeon 6975P-C).", "r²SCAN residual resistivity in our DFT code, in which at least one calculation stopped for want of memory: 779 s on 16 vCPUs (Intel Xeon 6975P-C).", "r²SCAN residual resistivity in our DFT code (216 atoms): 33 s on one H100.", "PBEsol residual resistivity in our DFT code, in which at least one calculation stopped for want of memory: 825 s on 16 vCPUs (AMD EPYC 9755).", "PBEsol residual resistivity in our DFT code (216 atoms): 26 s on one H100.", "RPBE residual resistivity in our DFT code, in which at least one calculation stopped for want of memory: 159 s on 16 vCPUs (AMD EPYC 9R45).", "RPBE residual resistivity in our DFT code (216 atoms): 34 s on one H100.", "LAK stresses of the perfect crystal, for its volume, in our DFT code (1 atoms): 8 s on 8 vCPUs (AMD EPYC).", "LAK residual resistivity in our DFT code, in which at least one calculation stopped for want of memory: 341 s on 16 vCPUs (Intel Xeon).", "LAK residual resistivity in our DFT code (216 atoms): 36 s on one H100.", "r²SCAN residual resistivity in our DFT code, 2 runs (64 atoms): 149 to 163 s each on 16 vCPUs (Intel Xeon, Intel Xeon 6975P-C).", "r²SCAN+SOC residual resistivity in our DFT code, in which at least one calculation stopped for want of memory: 933 s on 16 vCPUs (Intel Xeon 6975P-C).", "r²SCAN+SOC residual resistivity in our DFT code (64 atoms): 30 s on one H100.", "r²SCAN single point on the perfect supercell in our DFT code, 2 runs (64 to 216 atoms): 75 to 311 s each on 16 vCPUs (Intel Xeon, Intel Xeon 6975P-C).", "PBEsol single point on the perfect supercell in our DFT code (216 atoms): 241 s on 16 vCPUs (Intel Xeon 6975P-C).", "RPBE single point on the perfect supercell in our DFT code (216 atoms): 141 s on 16 vCPUs (AMD EPYC).", "r²SCAN stresses of the perfect crystal, for its volume, in our DFT code (1 atoms): 9 s on 8 vCPUs (AMD EPYC)."]}